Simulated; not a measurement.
{"material": "bilayer MnCl₂", "family": "bilayers of layered halides, oxides and other crystals", "design": {"layer": "MnCl2"}, "joint": "bilayer MnCl₂", "method": "Two layers in vacuum, at 0 K, with their atoms and lattice relaxed in r²SCAN+rVV10 (PAW, 500 eV, and 700 eV for the lattice). They are also pressed up to 1.2 Å closer and relaxed again, and the lower minimum is kept. Stiffnesses are those between the layers' centres of mass, with each plane of atoms free to move as a whole, and that for shear is the mean of two directions. The parted layers keep the joint's lattice. Where a crystal has two unlike gaps that alternate, only one is calculated. Band gaps are found on a k-mesh, where any spin–orbit shift is r²SCAN's, and any shift to HSE06 is interpolated from a mesh that may be coarser. Energies and forces have no spin–orbit coupling or dipole correction. No other stacking, magnetic order or charge-density wave is sought.", "check_against_measurements": {"summary": "The gap was compared with those of 43 bulk crystals (Crystallography Open Database), 36 of them with halogens outermost. On the 40 that gave a value it was 0.02 Å too wide on average, and 0.11 Å off in a change between two of them, against 1.0 Å for predicting none. Only three had gaps under 2 Å, which came out about 0.16 Å too narrow, and without them the error is 0.09 Å against 0.46. All but one had at most 8 atoms in a layer's cell, as only half of the list does. The comparison leaves out hydroxides, which are unchecked, and five layers with pnictogens outermost that had been compared earlier, one of which was 1.1 Å wider than its bulk crystal. The stiffnesses were compared with 13 crystals' each, nearly all from a bulk crystal's elastic constants or vibrations, which needn't be a bilayer's. A change in the shear stiffness was off by a factor of 2.3, against 2.7 for predicting none, and one in the normal stiffness by a factor of 2.6, which is no better than predicting none. Without that same pnictogen the factors are 1.5 and 1.9. The work of separation is unchecked.", "properties": {"gap between the layers": {"bar": "met", "least_change_taken_as_resolved": "0.35 Å"}}, "failed": {"normal stiffness": "an error in a change of 0.96 in the logarithm, against a bar of 0.25 and 0.88 for predicting no change"}}, "start": "The layers began as they lie in a library's structure of the crystal, in space group 166, which a learned potential had relaxed. Their gap began at 3.44 Å. Once relaxed, they were pressed 1.2 Å closer and relaxed again, which led to the same energy, within 0.002 J/m².", "spins": "The spins began parallel. In one layer as it began, they lower the cell's energy by 3.85 eV. The cell's moment is 10.00 μB.", "k_mesh": [17, 17], "values": {"normal_stiffness_GPa_per_nm": 44.2, "breathing_mode_per_cm": 37.2, "breathing_mode_share_of_rigid_motion": 1.0, "shear_stiffness_GPa_per_nm": 10.6, "shear_modes_per_cm": [18.2, 18.2], "gap_between_outermost_nuclei_angstrom": 3.059, "nearest_atoms": "Cl–Cl", "nearest_distance_angstrom": 3.72, "work_of_separation_J_per_m2": 0.19, "rigid_pull_angstrom_and_J_per_m2": [[-0.3635, 0.0475], [-0.1835, 0.0098], [-0.0035, 0.0], [0.1765, 0.0059], [0.3565, 0.0199], [0.5365, 0.037], [0.7165, 0.0547], [0.8965, 0.0714], [1.0765, 0.0864]], "one_layer_as_it_lies_in_the_joint": {"method": "HSE06 without spin–orbit coupling", "band_gap_eV": 4.6}, "bilayer": {"method": "HSE06 without spin–orbit coupling", "band_gap_eV": 4.52}}, "structure_before_relaxing": {"lattice_angstrom": [[3.7392, 0.0, 0.0], [-1.8696, 3.2382, 0.0], [0.0, 0.0, 25.92]], "symbols": ["Mn", "Cl", "Cl", "Mn", "Cl", "Cl"], "positions_angstrom": [[0.0, 0.0, 9.87], [1.87, 1.079, 11.239], [0.0, 2.159, 8.5], [1.87, 1.079, 16.05], [0.0, 2.159, 17.42], [0.0, 0.0, 14.681]], "layer": [0, 0, 0, 1, 1, 1]}, "structure": {"lattice_angstrom": [[3.6666, 0.0, 0.0], [-1.8333, 3.1754, 0.0], [0.0, 0.0, 22.68]], "symbols": ["Mn", "Cl", "Cl", "Mn", "Cl", "Cl"], "positions_angstrom": [[0.0, 0.0, 8.423], [1.833, 1.058, 9.812], [0.0, 2.117, 7.031], [1.833, 1.058, 14.26], [0.0, 2.117, 15.652], [0.0, 0.0, 12.871]], "layer": [0, 0, 0, 1, 1, 1]}, "run_times": ["r²SCAN+rVV10 single points (3 atoms): 13 s on 4 vCPUs (AMD EPYC).", "r²SCAN+rVV10 single points (3 atoms): 8 s on 16 vCPUs (Intel Xeon).", "r²SCAN+rVV10 relaxation of the lattice in the DFT code, 2 runs (6 atoms): 46 to 85 s each on 16 vCPUs (AMD EPYC).", "r²SCAN+rVV10 relaxation, 3 runs (3 to 6 atoms): 11 to 33 s each on 16 vCPUs (AMD EPYC, Intel Xeon).", "r²SCAN+rVV10 single points, 13 runs (6 atoms): 9 to 180 s each on 16 vCPUs (AMD EPYC, Intel Xeon).", "r²SCAN+rVV10 band edges, 4 runs (3 to 6 atoms): 5 to 13 s each on 16 vCPUs (AMD EPYC, Intel Xeon).", "HSE06 band edges, 2 runs (3 to 6 atoms): 84 to 215 s each on 16 vCPUs (AMD EPYC, Intel Xeon)."]}